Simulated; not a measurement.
{"formula": "Hf2TiS4", "space_group": "C2/m", "property": "plasma frequency and Fermi velocity", "method": {"name": "r²SCAN", "program": "The DFT code and BoltzTraP2 26.3.1", "known_error": "In our tests on 28 metals, its plasma frequencies missed the measured ones by 13% in the median and were mostly too high, most of all in the magnets Fe and FeSn, at 1.7 and 2.6 times the measured."}, "notes": ["BoltzTraP2 interpolated the bands from 1662 irreducible k-points. The sums over the Fermi surface are at 300 K, without spin–orbit coupling. The plasma frequency is Drude's, unscreened. All electrons are taken to have one mean free path λ, which isn't calculated. Correlations that make electrons heavier are left out.", "These are the figures of the magnetic order that is given, and can change much with that order.", "The remaining notes are on the crystal's structure and ground state.", "Without a U, r²SCAN can turn an insulating sulfide or selenide with moments into a metal, as r²SCAN did GaV₄S₈ in our tests, though most such metals had no gap in HSE06 either.", "r²SCAN can give a metal moments that are too large, or that the real one lacks, and can choose the wrong order."], "values": {"plasma_frequency_eV": 2.06, "rms_fermi_velocity_1e5_m_per_s": 2.98, "resistivity_times_mean_free_path_1e-16_ohm_m2": 40.2, "lowest_plasma_frequency_eV": 1.64, "highest_plasma_frequency_eV": 2.57, "resistivity_times_mean_free_path_along_best_axis_1e-16_ohm_m2": 28.3, "resistivity_times_mean_free_path_along_worst_axis_1e-16_ohm_m2": 52.8}, "structure": {"cell": {"a": 13.765, "b": 3.487, "c": 6.192, "beta": 116.9}, "sites": [["Hf", "4i", 0.2561, 0, 0.2439], ["Ti", "2a", 0, 0, 0], ["S", "4i", 0.1195, 0, 0.7947], ["S", "4i", 0.3739, 0, 0.7115]], "relaxed_in": "r²SCAN", "starting_structure": "a calculated one from the Alexandria database"}, "ground_state": {"method": "r²SCAN", "program": "dft", "energy_above_hull_meV_per_atom": 55, "magnetic_order": "antiferromagnetic"}, "notes_on_the_results": {"notes": ["The plasma frequency is 2.57 eV at 15° from [10−1], 1.87 at 30° from the normal to the bc plane and 1.64 along b, with a root mean square of 2.06. On their own k-mesh, these sums have 0.35 states per eV and atom at the Fermi level.", "The resistivity times λ is 28.3 × 10⁻¹⁶ Ω m² at 13° from [10−1], 48.9 at 31° from the normal to the ab plane and 52.8 along b, with a harmonic mean of 40.2."]}, "run_times": {"this_property": ["r²SCAN single point with band energies, 9 runs (14 atoms, 384 k-points, spin-polarised): from 37 s (bands at 111 k-points) to 1.8 min (bands at 574 k-points) on 16 vCPUs (AMD EPYC), summing to 9.8 min.", "BoltzTraP2, band interpolation and Boltzmann transport, 4 runs (14 atoms, 16 bands): from 3 s (111 irreducible k-points) to 15 s (1,662 irreducible k-points) on 4 vCPUs (AMD EPYC), summing to 26 s.", "Together these used 2.6 vCPU-hours."]}}